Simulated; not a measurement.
{"formula": "C20H10O2", "space_group": "C2/c", "property": "relaxed structure and formation energy", "method": {"name": "r²SCAN+rVV10", "program": "dft", "known_error": "On molecular and organic crystals with hydrogen in our tests, none with a Hubbard U, it put 14 formation energies 0.1 eV per atom below their measured enthalpies, and made volumes 5% too small, on average. Its competing phases and elements may have used any of our builds. Put on one zero, their energies agreed within 0.13 meV per atom in nine of ten, but about one magnetic run in fifty ended in another state."}, "notes": ["The hull is built from a list of measured and predicted phases of these elements, in the same method. Most of those were relaxed by a learned potential and then loosely by DFT, which in a few left the potential's cell as it was.", "The formation energy leaves out zero-point energy, which matters with so much hydrogen.", "The cohesive energy is relative to free atoms, and not to free molecules.", "An organic compound can lie far above the hull and still keep, since its bonds change only over high barriers.", "The groups are judged by their atoms' distances, and leave out bonds to metals.", "A label such as C1 counts that element's sites, in the structure's order.", "The formation energy is relative to graphite, H₂ molecules and O₂ molecules.", "Our list of phases has no other structure of this formula, so none was compared."], "caution": "Some of these results are doubtful; see the notes after them.", "values": {"formation_energy_eV_per_atom": -0.055, "energy_above_hull_meV_per_atom": 206, "cohesive_energy_eV_per_atom": 5.78, "band_gap_eV": 1.98, "gap_is_direct": true, "least_direct_gap_eV": 1.98, "density_g_per_cm3": 1.54, "volume_Å3_per_atom": 9.5, "magnetic_order": "none", "covalent_groups_of_non_metals_per_formula_unit": {"C20H10O2": 1}, "dimensions_of_bonding": 0, "is_polar": false, "nearest_neighbours_Å": {"C–H": 1.08, "C–C": 1.37, "C–O": 1.38}, "neighbours": {"C1, C2, C3, C6 and C7": "1 H at 1.08 to 1.09 Å and 2 C at 1.38 to 1.42 Å (C–C–C 119 to 122°)", "C4 and C5": "2 C at 1.37 to 1.41 Å and 1 O at 1.38 Å", "C8, C9 and C10": "3 C at 1.37 to 1.42 Å", "H1, H2, H3, H4 and H5": "1 C at 1.08 to 1.09 Å", "O": "2 C at 1.38 Å (119° apart)"}, "lowest_mixture_of_other_formulas": [{"formula": "C", "share_of_atoms": 0.578}, {"formula": "CH4", "space_group": "I-43m", "share_of_atoms": 0.234, "formation_energy_eV_per_atom": -0.258, "structure_is_from": "the Materials Project"}, {"formula": "H2O", "space_group": "R-3", "share_of_atoms": 0.188, "formation_energy_eV_per_atom": -1.067, "structure_is_from": "the Materials Project"}], "energy_above_that_mixture_meV_per_atom": 206}, "structure": {"cell": {"a": 15.693, "b": 4.883, "c": 15.862, "beta": 90.29}, "sites": [["C", "8f", 0.0712, 0.1199, 0.3773], ["C", "8f", 0.1057, 0.3228, 0.3243], ["C", "8f", 0.1085, 0.4167, 0.582], ["C", "8f", 0.1256, 0.033, 0.9268], ["C", "8f", 0.1443, 0.3838, 0.0292], ["C", "8f", 0.1612, 0.2551, 0.631], ["C", "8f", 0.1919, 0.3723, 0.3203], ["C", "8f", 0.2144, 0.0101, 0.423], ["C", "8f", 0.2312, 0.3493, 0.0268], ["C", "8f", 0.2488, 0.2144, 0.3695], ["H", "8f", 0.003, 0.0884, 0.3813], ["H", "8f", 0.04, 0.3895, 0.5819], ["H", "8f", 0.0627, 0.4463, 0.2864], ["H", "8f", 0.1339, 0.0999, 0.6719], ["H", "8f", 0.2168, 0.5312, 0.2797], ["O", "8f", 0.091, 0.2258, 0.98]], "relaxed_in": "r²SCAN+rVV10", "before_relaxation": {"source": "a measured one from the Crystallography Open Database", "space_group": "C2/c", "cell": {"a": 15.928, "b": 4.983, "c": 16.17, "beta": 91.33}, "sites": [["C", "8f", 0.074, 0.1095, 0.376], ["C", "8f", 0.1079, 0.3065, 0.3238], ["C", "8f", 0.1112, 0.4236, 0.579], ["C", "8f", 0.1273, 0.0379, 0.9253], ["C", "8f", 0.1463, 0.3817, 0.0274], ["C", "8f", 0.1627, 0.2691, 0.6283], ["C", "8f", 0.1921, 0.3534, 0.3206], ["C", "8f", 0.2149, 0.0029, 0.4229], ["C", "8f", 0.2314, 0.3471, 0.0263], ["C", "8f", 0.2485, 0.2007, 0.3705], ["H", "8f", 0.0151, 0.0799, 0.3766], ["H", "8f", 0.052, 0.3991, 0.5794], ["H", "8f", 0.0709, 0.4094, 0.2896], ["H", "8f", 0.1384, 0.1371, 0.6629], ["H", "8f", 0.2129, 0.4886, 0.285], ["O", "8f", 0.0929, 0.2279, 0.9776]]}}, "measured": ["Measured at an unlisted temperature: a = 15.928 Å, b = 4.983 Å, c = 16.170 Å and β = 91.33° (Marsh, Acta Crystallographica B, 2004; COD 2102410). The relaxed volume is 5.3% smaller. In the measured cell, the relaxed fractional coordinates put every atom but H within 0.10 Å of its measured place, and every H within 0.25 Å. A measured place of H is often rough, above all where it was found with X-rays, which hardly see H and put it too near the atom that it is bonded to."], "notes_on_the_results": {"notes": ["DFT reaches this structure both by itself and after a learned potential has taken the relaxation's first steps. No distortion of lower symmetry was looked for, except any that an order of spins or orbitals brings, so the crystal may be unstable against one.", "Its volume ends 5% smaller than in the measured structure from which it began. The calculation leaves out thermal and zero-point expansion.", "The strongest bonds, judged by their lengths, form separate C₂₀H₁₀O₂ groups, and the shortest contact between those is H–H at 2.28 Å. Between atoms other than H it is C–C at 3.29 Å.", "No moments survive from a start with parallel spins.", "The band gap is direct, at the zone-boundary point k = (0.5, 0.5, −0.5). Here k is in the reciprocal axes of the conventional cell.", "In our tests on crystals of molecules, so narrow a gap in r²SCAN+rVV10 was typically 25 to 40% narrower than HSE06's, which may itself be too narrow."]}, "run_times": {"relaxation_and_ground_state": ["The learned potential PET-MAD, first guess at the structure, which DFT may not use (64 atoms): 40 s on 4 vCPUs (AMD EPYC).", "r²SCAN+rVV10 single point, 2 runs (64 atoms, 15 k-points, spin-polarised): 10 to 14 s each on 16 vCPUs (AMD EPYC).", "r²SCAN+rVV10 relaxation, 5 runs (64 atoms): from 9 s (25 k-points, 2 steps) to 25 s (80 k-points, 2 steps) on 16 vCPUs, summing to 97 s.", "r²SCAN+rVV10 single point with band energies, 2 runs (64 atoms, 25 k-points): 9 s (bands at 8 k-points) and 19 s (bands at 35 k-points) on 16 vCPUs.", "Together these used 42 vCPU-minutes."]}}